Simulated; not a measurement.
{"title": "The residual resistivity of amorphous Ru30W45N25", "composition, at.%": {"Ru": 30.0, "W": 45.0, "N": 25.0}, "series": ["The residual resistivity of amorphous Ru–W–N with Ru:W about 2:3", "The residual resistivity of amorphous Ru–W–N with about 25 at.% N"], "method": "The Kubo–Greenwood formula, summed by our own script on the levels and velocities of plane-wave PAW DFT in VASP 6.6.1, in r²SCAN, PBEsol and LDA, all on structures that PBEsol relaxed at 520 eV on 2×2×2 k-points. Each method has one self-consistent run on each cell, on 8 other inequivalent k-points, at 400 eV, with a Gaussian smearing of 0.1 eV and the PBE PAW datasets N, Ru and W. The runs have no spin, and no moments were tried. A periodic cell conducts perfectly by itself, so each one's conductivity, as a mean over directions, was summed with an added scattering rate η of 0.1 to 0.5 eV (a Lorentzian's half width), and fitted to 1/(ρ + aη) + cη. The result is the cells' mean ρ, and the extrapolation is our own. The atoms are at rest, so it leaves out phonons, as well as grain boundaries, surfaces, spin–orbit coupling and localisation beyond the cell.", "structures found by": "Three glasses of 140 atoms in a cube were quenched on the learned potential PET-MAD-XS, which has no spin, with every mass set to 40 u. Each random packing was held at 4200 K for 4 ps, cooled to 1260 K at a fixed volume, in 20 ps, and then further at zero pressure. The learned potential PET-MAD relaxed its atoms, and PBEsol then relaxed those and its volume. That is a far faster quench than any real one, and a deposited film may be less dense, differently ordered, partly crystalline or of several phases.", "our tests": "We haven't tested the size of the glass's cell, or the speed of its quench.", "lab check": "This method missed its lab check on glasses. r²SCAN (or PBEsol, for one with moments) was off by a factor of 1.5 on average, where our limit for passing is 1.35, against the measured resistivities of 14 amorphous alloys of transition metals with Si, Al or N. It was too low for 12 of them, and sevenfold too low for the richest in Si. It also put two of Ti with Si in the wrong order, among three pairs that differ only in composition. All were of two elements, only one had N, and none had Cu, Ru, Rh, Ir, B, C, O or two transition metals.", "results": {"r²SCAN": {"the residual resistivity, in µΩ·cm": 177, "the same from each cell alone, µΩ·cm": [171, 176, 182], "the same from η of 0.2 to 0.6 eV, µΩ·cm": 174, "states at the Fermi level, per eV and atom": 0.55}, "PBEsol": {"the residual resistivity, in µΩ·cm": 168, "the same from each cell alone, µΩ·cm": [164, 166, 175], "the same from η of 0.2 to 0.6 eV, µΩ·cm": 165, "states at the Fermi level, per eV and atom": 0.59}, "LDA": {"the residual resistivity, in µΩ·cm": 166, "the same from each cell alone, µΩ·cm": [162, 164, 173], "the same from η of 0.2 to 0.6 eV, µΩ·cm": 164, "states at the Fermi level, per eV and atom": 0.6}}, "the methods' range, as % of their mean": 6, "each element's rough share of the states at the Fermi level within the atoms' spheres, in r²SCAN, %": {"Ru": 46, "W": 50, "N": 4}, "the relaxed cells, in PBEsol": {"density, g/cm³": 14.9, "shortest and typical distance from an atom of the first element to the nearest of the second, Å": {"N–N": [2.44, 2.65], "N–Ru": [1.89, 2.13], "N–W": [1.88, 2.01], "Ru–Ru": [2.46, 2.61], "Ru–W": [2.42, 2.56], "W–W": [2.53, 2.73]}}, "the first cell": {"vectors, Å": [[12.151, 0.0, 0.0], [0.0, 12.151, 0.0], [0.0, 0.0, 12.151]], "atoms, Å": [["N", 7.59, 4.72, 9.16], ["N", 3.47, 5.42, 3.59], ["N", 3.48, 7.97, 1.32], ["N", 0.07, 2.13, 1.42], ["N", 3.46, 3.86, 10.98], ["N", 5.82, 3.25, 1.56], ["N", 11.13, 4.31, 1.04], ["N", 3.98, 9.99, 4.99], ["N", 2.25, 3.07, 2.83], ["N", 3.27, 8.84, 7.9], ["N", 8.68, 6.68, 5.11], ["N", 8.37, 6.47, 2.29], ["N", 0.61, 9.25, 0.67], ["N", 4.44, 6.98, 9.39], ["N", 11.45, 7.17, 8.09], ["N", 1.36, 5.82, 2.14], ["N", 5.21, 0.02, 6.31], ["N", 9.61, 9.5, 4.33], ["N", 11.87, 1.74, 7.56], ["N", 7.35, 0.32, 8.12], ["N", 6.97, 2.96, 10.96], ["N", 11.52, 6.86, 0.7], ["N", 12.0, 4.35, 8.14], ["N", 6.85, 3.23, 7.12], ["N", 3.97, 1.96, 4.69], ["N", 4.22, 5.46, 0.66], ["N", 10.53, 2.84, 11.16], ["N", 11.23, 11.91, 4.54], ["N", 9.88, 5.38, 11.01], ["N", 1.85, 1.35, 10.85], ["N", 8.66, 3.93, 0.84], ["N", 9.21, 2.03, 6.74], ["N", 1.95, 10.79, 10.61], ["N", 1.89, 7.27, 9.67], ["N", 1.67, 6.94, 6.26], ["Ru", 3.2, 11.52, 9.05], ["Ru", 6.32, 0.99, 11.04], ["Ru", 10.92, 11.62, 0.75], ["Ru", 10.26, 2.7, 3.79], ["Ru", 1.23, 5.52, 9.16], ["Ru", 7.92, 2.91, 2.72], ["Ru", 4.17, 10.92, 1.72], ["Ru", 4.58, 11.21, 11.19], ["Ru", 5.1, 8.7, 0.09], ["Ru", 10.99, 10.12, 5.76], ["Ru", 1.29, 10.59, 2.04], ["Ru", 8.71, 7.28, 8.26], ["Ru", 6.21, 4.51, 4.23], ["Ru", 7.43, 7.79, 0.88], ["Ru", 2.35, 11.05, 4.42], ["Ru", 11.55, 4.89, 4.52], ["Ru", 10.55, 0.05, 10.18], ["Ru", 9.28, 9.91, 8.05], ["Ru", 9.55, 5.41, 6.47], ["Ru", 3.64, 2.55, 8.05], ["Ru", 2.21, 4.91, 0.13], ["Ru", 2.7, 1.16, 6.02], ["Ru", 0.54, 7.11, 11.17], ["Ru", 9.45, 7.35, 10.93], ["Ru", 11.67, 10.87, 8.31], ["Ru", 4.46, 1.31, 0.92], ["Ru", 8.75, 10.24, 1.47], ["Ru", 2.65, 8.58, 5.77], ["Ru", 8.66, 0.3, 12.1], ["Ru", 2.62, 9.47, 12.03], ["Ru", 7.27, 10.94, 9.51], ["Ru", 5.75, 6.2, 11.66], ["Ru", 5.3, 4.59, 6.92], ["Ru", 9.34, 10.12, 11.01], ["Ru", 4.55, 6.58, 4.86], ["Ru", 2.76, 5.41, 6.93], ["Ru", 10.85, 7.42, 5.15], ["Ru", 7.32, 0.85, 4.3], ["Ru", 6.13, 9.4, 2.52], ["Ru", 11.64, 6.78, 2.73], ["Ru", 6.62, 0.0, 1.92], ["Ru", 9.16, 0.55, 2.49], ["W", 4.06, 4.95, 9.32], ["W", 5.4, 0.48, 8.42], ["W", 11.09, 8.63, 9.44], ["W", 3.48, 8.85, 3.28], ["W", 1.01, 2.72, 4.54], ["W", 2.82, 0.97, 3.09], ["W", 10.76, 8.73, 0.6], ["W", 0.63, 8.79, 4.03], ["W", 3.25, 7.06, 11.09], ["W", 1.76, 6.28, 4.25], ["W", 1.36, 3.18, 7.21], ["W", 5.86, 8.91, 5.22], ["W", 6.69, 8.95, 7.88], ["W", 3.87, 1.63, 10.46], ["W", 5.19, 11.47, 4.13], ["W", 8.81, 3.55, 8.16], ["W", 0.15, 0.72, 2.89], ["W", 0.17, 0.59, 5.97], ["W", 4.56, 7.37, 7.39], ["W", 7.9, 10.54, 3.95], ["W", 10.83, 10.59, 3.06], ["W", 5.41, 2.05, 3.22], ["W", 9.78, 5.81, 0.96], ["W", 2.38, 12.03, 0.1], ["W", 1.62, 10.9, 6.97], ["W", 5.27, 3.61, 11.79], ["W", 9.25, 0.52, 8.11], ["W", 10.93, 3.09, 6.27], ["W", 6.14, 3.1, 9.06], ["W", 4.92, 6.77, 2.16], ["W", 7.15, 11.28, 6.47], ["W", 2.02, 2.39, 0.83], ["W", 7.02, 5.04, 1.62], ["W", 11.79, 4.48, 11.29], ["W", 0.43, 4.11, 2.33], ["W", 8.09, 3.25, 5.4], ["W", 4.46, 10.39, 7.04], ["W", 6.81, 10.56, 12.0], ["W", 11.18, 2.77, 9.21], ["W", 3.98, 4.05, 2.12], ["W", 9.12, 5.14, 3.75], ["W", 6.44, 6.3, 9.09], ["W", 8.6, 8.68, 5.91], ["W", 1.78, 9.21, 9.29], ["W", 9.38, 8.16, 2.79], ["W", 9.57, 0.63, 5.33], ["W", 0.05, 10.44, 11.13], ["W", 8.74, 2.11, 10.41], ["W", 10.16, 2.45, 1.1], ["W", 7.0, 7.08, 3.78], ["W", 0.11, 5.79, 6.72], ["W", 12.08, 1.47, 11.47], ["W", 7.28, 8.38, 10.56], ["W", 6.96, 6.42, 6.32], ["W", 1.79, 3.33, 10.04], ["W", 1.55, 7.74, 1.58], ["W", 3.67, 3.91, 5.05], ["W", 10.62, 5.61, 9.1], ["W", 4.67, 9.14, 9.58], ["W", 7.98, 4.76, 11.19], ["W", 0.25, 8.55, 6.94], ["W", 1.19, 0.95, 8.8], ["W", 5.59, 2.0, 6.04]]}, "run_times": ["melting and quenching, on the learned potential PET-MAD-XS, 3 runs (140 atoms): 1,402 to 1,427 s each on 4 vCPUs (AMD EPYC).", "relaxations with the learned potential PET-MAD, and not DFT, 3 runs (140 atoms): 41 to 43 s each on 4 vCPUs (AMD EPYC).", "PBEsol relaxation, in VASP, 10 runs (140 atoms): 314 to 3,772 s each on 32 vCPUs (AMD EPYC, Intel Xeon).", "r²SCAN single point with optical matrix elements, in VASP, 3 runs (140 atoms): 882 to 1,339 s each on 32 vCPUs (AMD EPYC, Intel Xeon).", "PBEsol single point with optical matrix elements, in VASP, 3 runs (140 atoms): 568 to 1,149 s each on 32 vCPUs (AMD EPYC).", "LDA single point with optical matrix elements, in VASP, 3 runs (140 atoms): 685 to 1,000 s each on 32 vCPUs (AMD EPYC)."]}